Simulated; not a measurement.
{"formula": "Pr6Fe13Bi", "space_group": "I4/mcm", "property": "magnetic ground state among collinear orders", "method": {"name": "r²SCAN", "program": "our DFT code", "known_error": "On metals of V to Ni other than oxides and halides in our tests, it told rightly whether a magnet has a net moment or is an antiferromagnet in 82 of 96, made strong magnets' net moments 14% too large on average, and gave moments to 13 of 22 that have no magnetic order. Its competing phases and elements may have used any of our builds. Put on one zero, their energies agreed within 0.13 meV per atom in nine of ten, but about one magnetic run in fifty ended in another state."}, "notes": ["The moments are spins alone, and a site's is that within a sphere whose radius is about 0.4 of its atom's shortest bond.", "A label such as Pr1 counts that element's sites, in the structure's order.", "Pr is calculated as trivalent, with its 4f electrons held in the core, so their moment and levels are left out. Its PAW file is pslibrary's, regenerated with an added f projector that was set by agreement with VASP.", "r²SCAN puts the magnetic metals Cr, Fe and Co too low in energy beside many of their compounds, so one that has been made can seem unstable, most of all where that element is among its competing phases.", "Plain r²SCAN's moments in the antiferromagnetic metals that we tested were about right where the measured ones are large, but 1 to 2 μB too high where those are about 2 μB or less. Plain r²SCAN also gives moments, small or large, to many metals that have no magnetic order.", "It has no run with spin–orbit coupling, since our DFT code can't add it with our PAW files that hold 4f electrons in the core, and we run VASP with it for magnetic cells of at most 48 atoms, where this one has 80."], "caution": "Some of these results are doubtful; see the notes after them.", "structure": {"cell": {"a": 8.178, "c": 23.882}, "sites": [["Pr", "8f", 0, 0, 0.1042], ["Pr", "16l", 0.1616, 0.6616, 0.1855], ["Fe", "4d", 0, 0.5, 0], ["Fe", "16k", 0.0672, 0.2095, 0], ["Fe", "16l", 0.1119, 0.6119, 0.4086], ["Fe", "16l", 0.1781, 0.6781, 0.057], ["Bi", "4a", 0, 0, 0.25]], "relaxed_in": "r²SCAN", "starting_structure": "a calculated one from the Materials Project"}, "values": {"magnetic_order_without_4f_moments": "antiferromagnetic", "kind_of_order_is_decided_in_this_method": true, "net_moment_without_4f_moments_μB_per_formula_unit": 0.0, "site_moments_without_4f_moments_μB": {"Pr1": [0.38, -0.38], "Pr2": [0.32, -0.32], "Fe1": [2.53, -2.53], "Fe2": [2.78, -2.78], "Fe3": [2.93, -2.93], "Fe4": [2.77, -2.77]}, "list_of_orders": [{"order": "the ground state's order (spins opposed in none of the Fe1–Fe2 pairs at 2.44 Å, none of the Fe2–Fe4 pairs at 2.50 Å, none of the Fe1–Fe3 pairs at 2.54 Å and all of the Fe3–Fe3 pairs at 7.88 Å)", "energy_meV_per_magnetic_atom": -2.5}, {"order": "parallel spins", "energy_meV_per_magnetic_atom": 0}, {"order": "spins opposed in none of the Fe1–Fe2 pairs at 2.44 Å, all of the Fe2–Fe4 pairs at 2.50 Å, none of the Fe1–Fe3 pairs at 2.54 Å and none of the Fe3–Fe3 pairs at 7.88 Å", "energy_meV_per_magnetic_atom": 168}, {"order": "spins opposed in all of the Fe1–Fe2 pairs at 2.44 Å, none of the Fe2–Fe4 pairs at 2.50 Å, none of the Fe1–Fe3 pairs at 2.54 Å and none of the Fe3–Fe3 pairs at 7.88 Å", "energy_meV_per_magnetic_atom": 251}]}, "ground_state": {"method": "r²SCAN", "program": "our DFT code", "energy_above_hull_meV_per_atom": 28}, "notes_on_the_results": {"notes": ["By their coarse meshes of k-points, the list's energies can be several meV off.", "Spins are parallel out to 7.65 Å, and opposed in all of the Fe3–Fe3 pairs at 7.79 Å and in none of the Fe2–Fe2 pairs at 7.86 Å.", "This is the lowest state found from 35 collinear starts. The list's distances and energies, per Fe, are from rougher runs with fewer k-points, on the structure relaxed from parallel spins. With the two compared states relaxed and with the full k-points, this state lies 4.3 meV per Fe below parallel spins. The list leaves out further states, from +171 up."]}}